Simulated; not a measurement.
{"formula": "Pr3Si6N11", "space_group": "P4bm", "property": "lattice thermal conductivity", "of": {"temperature_K": 300}, "method": {"name": "the phonons' Boltzmann equation with three-phonon, four-phonon and isotope scattering, and wave-like tunnelling between branches, on forces from r²SCAN", "program": "Our DFT code, phono3py 4.13 and FourPhonon 1.3, with our own scripts for the force constants", "known_error": "Our test against measurement left out runs that failed such a check."}, "notes": ["The 4f levels of Pr, which scatter phonons and hold heat in a real crystal, are left out.", "An element's sites are numbered in the order in which the structure lists them.", "Wavevectors q are in the reciprocal axes of the conventional cell.", "Our tests of these vibrations against measurement had no crystal with a partly filled 4f shell in the core.", "The remaining notes are on the crystal's structure and ground state.", "Pr is calculated as trivalent, with its 4f electrons held in the core, so their moment and levels are left out. Its PAW file is pslibrary's, regenerated with an added f projector that was set by agreement with VASP.", "The gap in r²SCAN is usually too narrow, but the 4f levels that are left out, above all Pr's and Tb's, can really lie inside a wide gap, and make the real one narrower still."], "caution": "Some of these results are doubtful; see the notes after them.", "structure": {"cell": {"a": 10.131, "c": 4.861}, "sites": [["Pr", "2a", 0, 0, 0], ["Pr", "4c", 0.1817, 0.6817, 0.0173], ["Si", "4c", 0.383, 0.883, 0.0502], ["Si", "8d", 0.0788, 0.2093, 0.5404], ["N", "2b", 0.5, 0, 0.0774], ["N", "4c", 0.3464, 0.8464, 0.7046], ["N", "8d", 0.0754, 0.2312, 0.188], ["N", "8d", 0.0797, 0.8211, 0.6489]], "relaxed_in": "r²SCAN", "starting_structure": "a measured one from the Crystallography Open Database"}, "values": {"conductivity_W_per_m_K": null}, "ground_state": {"method": "r²SCAN", "program": "our DFT code", "energy_above_hull_meV_per_atom": 0, "magnetic_order_without_4f_moments": "none"}, "notes_on_the_results": {"notes": ["The conductivity isn't settled, since the mesh of phonons is too coarse for it.", "The solution itself came to 8.25 W/(m K), as a mean over directions. That and the figures below may be far off, and count as no values. The force constants were fitted to the forces in 36 randomly displaced supercells, with Born charges found by perturbation theory in our DFT code with r²SCAN.", "By direction, the solution came to 6.70 W/(m K) in the plane of a and b, and 11.4 along c.", "The heat capacity is 2.07 MJ/(m³ K). In displacements as large as classical thermal motion's, the cubic forces are 12% of the harmonic ones. The strongest bonds set that figure, which says little of a loosely held atom. Over all the modes, most of which carry little heat, the phonons' widths are on average 0.9% of their frequencies. Four-phonon collisions make 3% of the scattering of those that carry the heat.", "Half of the heat is carried by phonons below 58 cm⁻¹, and nine tenths below 284, in a spectrum that reaches 1175 and whose widest gap runs from 1045 to 1146. Half is carried by free paths of over 120 nm, in modes that hold 0.36% of the heat capacity. Half is carried by phonons that are faster than 3.6 km/s, and half by those that live longer than 30 ps. These medians follow whichever modes still carry the heat, so more scattering can raise them.", "By frequency, in steps of 50 cm⁻¹ from zero, the shares of the heat are 22, 58, 3, 3, 2, 2, 2, 2 and 2%, with 4% above 450. By branch, counted from the lowest at each wavevector, the first 6 carry 30, 29, 15, 2, 1 and 4%, and the other 114 together 20%.", "These are the 8 modes with the largest shares of the heat on this mesh of 81 wavevectors, each with its number of equivalent wavevectors, its frequency, speed and lifetime, and their joint share: branch 3 at q = (0, 0, 1/9), ×2, 59 cm⁻¹, 6.9 km/s, 96 ps, 14.8%; branch 2 at q = (1/3, 0, 0), ×4, 56 cm⁻¹, 4.6 km/s, 33 ps, 8.3%; branch 1 at q = (1/3, 0, 0), ×4, 46 cm⁻¹, 3.7 km/s, 51 ps, 8.1%; branch 1 at q = (1/3, 0, 1/9), ×8, 57 cm⁻¹, 3.5 km/s, 34 ps, 7.5%; branch 2 at q = (1/3, 0, 1/9), ×8, 63 cm⁻¹, 3.9 km/s, 26 ps, 7.3%; branch 1 at q = (0, 0, 1/9), ×2, 33 cm⁻¹, 4.1 km/s, 120 ps, 6.8%; branch 2 at q = (0, 0, 1/9), ×2, 33 cm⁻¹, 4.1 km/s, 120 ps, 6.8%; branch 1 at q = (1/3, 1/3, 1/9), ×8, 68 cm⁻¹, 3.0 km/s, 18 ps, 2.6%. The modes nearest Γ also stand for the longer waves that the mesh misses, so their shares, and those of the lowest frequencies, depend on the mesh.", "It would be 3% higher without four-phonon scattering, 1% higher with one isotope of each element, and the same by relaxation times. Tunnelling between modes gives 7% of it, or 0.59 W/(m K), which is left out of the shares of the heat above. Our own correction for the longest sound waves, which phono3py's mesh samples poorly, gives 19% of the conductivity. In grains of 100 nm, whose walls scatter every phonon, it is 4.12 W/(m K), or 50% as much. That includes 0.59 W/(m K) of tunnelling, which was calculated again with the walls' scattering added to the modes' widths. Of the heat in those grains, tunnelling aside, half is carried below 84 cm⁻¹ and nine tenths below 419, and the lowest three branches carry 49%. With tunnelling, the conductivity within such a grain is 4.01 W/(m K) along a, 4.01 along b and 4.34 along c. Tunnelling isn't calculated again for the mean values without four-phonon scattering and with one isotope of each element, but is held at 0.59 W/(m K).", "By the fitted force constants, the lowest optical mode at Γ is 81 cm⁻¹, moving the atoms mostly along c, with 90% of its kinetic energy on Pr (89% on Pr2); and the lowest mode of the waves that double the cell, at X, is 63 cm⁻¹, moving the atoms mostly along c, with 75% of its kinetic energy on Pr (63% on Pr2 and 12% on Pr1), 13% on Si and 12% on N. A mode can be low because its atoms are heavy, so these shares needn't show which atom is held most loosely.", "A separate calculation of its harmonic spectrum, by frozen waves, found no imaginary mode at its own wavevectors."]}, "run_times": {"this_property": ["Drawing of randomly displaced supercells: 3 s on 4 vCPUs (AMD EPYC).", "Our DFT code, r²SCAN single point, 40 runs: from 13 s (120 atoms, 3 k-points) to 42 s (200 atoms, 4 k-points) on 16 vCPUs (AMD EPYC), summing to 16 min.", "Our DFT code, r²SCAN DFPT permittivity and Born charges with their ground state (40 atoms, 24 k-points, 96-point k-mesh for the field's response in a reduced basis): 3.4 min on 16 vCPUs (AMD EPYC).", "phono3py and FourPhonon, phonon Boltzmann transport with three-phonon scattering and randomly sampled four-phonon processes, after a fit of force constants to given forces (40 atoms, 81 three-phonon q-points): 5.1 min on 16 vCPUs (AMD EPYC).", "Together these used 6.5 vCPU-hours."]}}